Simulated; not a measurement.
{"formula": "Bi2OSe2", "space_group": "P4/nmm", "property": "barrier to an ion's migration", "of": {"ion": "Bi", "charge": 3, "mechanism": "vacancy", "path": "the easiest that leads in all three directions"}, "method": {"name": "r²SCAN+rVV10 in a supercell, on paths from nudged elastic bands in the learned potential PET-MAD", "program": "The DFT code, with UPET 0.3.1 and ASE 3.30 for the paths", "known_error": ""}, "notes": ["The barrier is the least energy, above the lowest form of one isolated vacancy, at which the hops that were found join into one network in three directions. The energy to make the vacancy, its binding to other defects, and zero-point motion are left out.", "The supercell has 80 atoms and repeats every 11.4 Å, with the crystal's lattice held. The vacancy is made by removing Bi³⁺, against a uniform background charge, so no polaron goes with it. A real vacancy may take a lower charge than that.", "The potential's own figures come from structures that the learned potential PET-MAD relaxed and DFT didn't. The potential was trained on r²SCAN, and has no notion of charge.", "An element's sites are numbered in the order in which the structure lists them.", "The search follows a limited number of forms and hops, and can miss a lower path.", "Fixed settings of the search for hops, unless a run says otherwise: BFGS relaxes the defect's forms to 0.015 eV/Å or for 150 steps, whichever comes first. Each hop is first relaxed halfway along, in up to 5 of the roomiest ways past the atoms in between. Only hops that may bear on a barrier, and a few more, get a band, by one of those ways. Another way gets one only if its middle lies below that band's top, so a lower way can be missed. A band starts with 5 to 9 images between its ends, and has springs of 1 eV/Å² and the improved tangent. FIRE moves it to 0.3 eV/Å or for 25 steps, and then, with its top image climbing and looser limits for the others, to 0.04 eV/Å or for 80 steps. A band that passes a resting place is split there. A top image that hasn't settled is then moved on its own, by BFGS. A hop is given up if its ends relax to other places, if over 0.12 eV/Å is left on its top image, or if an atom jumps over 2.2 Å between images. In a larger cell BFGS relaxes each form and saddle to 0.01 eV/Å or for 110 steps, with a saddle kept from moving along its unstable mode, or along its band if none is found. It counts as lost there if its fastest atom's distance to one of its 4 nearest neighbours changes by over 0.3 Å. Any band still running 120 minutes into the search is stopped, and so is any relaxation at 180 minutes.", "Fixed settings of the denser bands in PET-MAD: up to 12 hops that still have no saddle, and may decide the easiest path or the barrier that was asked for, get such bands from two starts, and keep the lower. Those have 7 to 35 images between their ends, whatever number the run has set, and springs of 5 eV/Å². FIRE moves them whole for up to 250 steps, and only then do their top images climb, by BFGS. They are given up 220 minutes into the search, and in this potential the search's other two limits on time are 180 minutes longer than usual.", "Fixed settings of DFT's correction of a hop: it takes up to 10 quasi-Newton steps, which start from the potential's force constants and move no atom over 0.2 Å. They end once the next is predicted to change the energy by under 0.02 eV, or 0.06 after the last that is allowed, and that change is added. A saddle whose first forces reach 0.15 eV/Å (rms) is also tested by a step off it, if any step is left.", "The values leave out spin–orbit coupling.", "The remaining notes are on the crystal's structure and ground state.", "The ground state's two gaps alone don't show whether spin–orbit coupling has inverted the bands.", "Without spin–orbit coupling, the gap in r²SCAN+rVV10 of a compound of Pb, Bi or Po can be far wider than the real one, as it is in PbTe and Bi₂Te₃.", "With spin–orbit coupling a gap in r²SCAN+rVV10 is usually too narrow, unless the bands are inverted, so it needn't be nearer the real one than the gap without."], "caution": "Some of these results are doubtful; see the notes after them.", "values": {"barrier_in_all_three_directions_eV": 4.68, "hops_calculated_in_DFT": [{"between": "Bi1 and Bi1", "length_Å": 3.76, "saddle_above_the_lowest_form_eV": 4.68}], "neighbours_of_the_moving_ion": {"at_the_limiting_saddle": "2 O at 2.09 Å and 1 Se at 2.81 Å", "nearest_other_atom_there": "O at 2.91 Å", "nearest_O_there_had_they_not_moved": "1.62 to 1.65 Å", "nearest_O_when_it_is_on_its_lattice_site": "4 at 2.36 Å"}, "by_the_learned_potential_alone": {"barrier_in_all_three_directions_without_size_correction_eV": 4.44, "energies_along_the_limiting_hop_without_size_correction_eV": [1.49, 1.88, 2.97, 4.44, 3.91, 3.01, 2.02, 1.63, 1.51], "limiting_hop_bows_by_Å": 0.8}}, "structure": {"origin_choice": 2, "cell": {"a": 4.04, "c": 14.621}, "sites": [["Bi", "2c", 0.25, 0.25, 0.0835], ["Bi", "2c", 0.25, 0.25, 0.6365], ["O", "2a", 0.75, 0.25, 0], ["Se", "2c", 0.25, 0.25, 0.3999], ["Se", "2c", 0.25, 0.25, 0.8168]], "relaxed_in": "r²SCAN+rVV10", "starting_structure": "a calculated one from the Materials Project"}, "ground_state": {"method": "r²SCAN+rVV10", "program": "dft", "energy_above_hull_meV_per_atom": 32, "magnetic_order": "none"}, "notes_on_the_results": {"notes": ["As the potential relaxes it in this supercell, without DFT, the vacancy is lowest at Bi2. It is 1.48 eV higher at Bi1.", "The path also needs 2 other kinds of hop, with lower saddles, which this calculation left to the potential.", "The barrier isn't corrected for the strain between the defect and its periodic copies, which is often worth 0.1 eV. The potential's correction, from a cell of 320 atoms (21.8 Å), wasn't applied, since not every form and saddle could be followed into that cell. By a sum over point charges, the charge's interaction with its copies makes the barrier too high by about 0.7 eV divided by the static permittivity, which wasn't calculated.", "On the potential's vacancy and saddle, r²SCAN+rVV10 found forces of 0.12 eV/Å (rms). Relaxing them in r²SCAN+rVV10 moved atoms by up to 0.08 Å. That took 1 step for the vacancy and 1 step for the saddle.", "Of 7 candidate hops, the potential has a finished band for 6. The search dropped 1 of the 7 beforehand, for lying over about 5 eV halfway or for sliding to another resting place. With no correction for the cell's size, it has the limiting hop's top at 4.44 eV. The lowest hops that this calculation left to the potential are one from Bi2 to Bi2, of 4.04 Å along a, with its top at 0.49 eV; one from Bi2 to Bi2, of 4.91 Å along ⟨221⟩, at 1.73 eV; one from Bi2 to Bi2, of 5.71 Å along ⟨110⟩, at 2.46 eV.", "The easiest path, which crosses the crystal in the ab plane, takes 0.71 eV with a size correction, by a calculation that rests partly on structures which only the potential relaxed.", "The potential's own barrier is rough, as any over 3 eV is, since a potential learns few cells that are so squeezed.", "In the supercell the potential has 0.49 eV for the saddle that limits its own easiest path, and on the same structures, with no atom moved, a second potential, PET-OMat, has 0.33 eV."]}, "run_times": {"this_property": ["The learned potential PET-MAD, relaxations and nudged elastic bands for a vacancy's hops, then single points of the smaller cell in PET-OMat (79 atoms, at least 6 paths, minima and saddles relaxed again with 319 atoms): 43 min on 16 vCPUs (AMD EPYC).", "The learned potential PET-MAD, finite-difference Hessian to precondition DFT's steps, 2 runs (79 atoms): 71 s to 1.8 min each on 4 vCPUs (AMD EPYC).", "r²SCAN+rVV10 single point, 4 runs (79 atoms, 1 k-point, charged cell): 16 to 23 s each on 16 vCPUs (AMD EPYC), summing to 79 s.", "Together these used 12 vCPU-hours."]}}